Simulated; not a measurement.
{"formula": "Ag5Au", "space_group": "Amm2", "property": "orbital make-up of the electronic states", "method": {"name": "r²SCAN, with Löwdin's projections of the states", "program": "our DFT code", "known_error": "In our tests on 61 crystals, our DFT code and VASP agreed within 0.05 eV on a centre and 1 point on a share nine times in ten, but another choice of orbitals often changes a share by 10 to 60% of itself, and typically moves a centre by 0.1 eV, or by 0.3 for an early metal's d and 0.7 for a metal's p."}, "notes": ["Our DFT code projects the states on free atoms' orbitals, made orthogonal by Löwdin's method, and our own script averages over energy, so counts and shares are approximate.", "A shell's centre is the mean energy of the middle 80% of its filled states, over all its element's atoms, and its marks are the means around their 10% and 90% points. Its count includes its share of the bonds, so a formally empty shell has one too.", "Energies are from the Fermi level, and states are counted down to −12 eV. A shell may have gaps between its marks, so its centre is a mean and needn't be a level. Weight in a distant band can pull a mark far out, and the centre too.", "Densities of states are of both spins, and are converged to about 5%, except beside narrow peaks and in dips. Those at the Fermi level are averaged over about 0.1 eV, so beside a steep edge they take in its tail.", "These states are calculated without spin–orbit coupling, which would split Au 5d."], "caution": "Some of these results are doubtful; see the notes after them.", "structure": {"cell": {"a": 4.773, "b": 2.896, "c": 15.069}, "sites": [["Ag", "2a", 0, 0, 0], ["Ag", "2a", 0, 0, 0.333], ["Ag", "2a", 0, 0, 0.6657], ["Ag", "2b", 0.5, 0, 0.1099], ["Ag", "2b", 0.5, 0, 0.444], ["Au", "2b", 0.5, 0, 0.7769]], "relaxed_in": "r²SCAN", "starting_structure": "a calculated one from the Alexandria database"}, "values": {"filled_shells": {"Ag 4d": {"electrons_per_atom": 9.9, "centre_eV": -4.73, "lower_mark_eV": -6.2, "upper_mark_eV": -3.3}, "Au 5d": {"electrons_per_atom": 9.8, "centre_eV": -4.33, "lower_mark_eV": -6.2, "upper_mark_eV": -2.8}}, "states_at_the_fermi_level_per_eV_per_atom": 0.28, "mean_states_per_eV_per_atom_in_ranges_from_the_fermi_level": {"−1.5 to 0 eV": 0.24, "−0.3 to 0 eV": 0.25, "0 to 0.3 eV": 0.28, "0 to 1.5 eV": 0.26}, "shares_at_the_fermi_level_percent": {"Ag 4d": 12, "Au 5d": 5, "the rest": 83}, "states_at_the_fermi_level_per_eV_per_atom_of_its_element": {"Ag 4d": 0.039, "Au 5d": 0.081}}, "ground_state": {"method": "r²SCAN", "program": "our DFT code", "energy_above_hull_meV_per_atom": 14, "magnetic_order": "none"}, "notes_on_the_results": {"notes": ["Within 1.5 eV of the Fermi level the density of states, per eV and atom and averaged over about 0.1 eV, is highest (0.28) at +0.10 eV. Within 1.5 eV of the Fermi level it is lowest (0.22) at −1.40 eV.", "The rest of the states lies in shells that aren't named, such as most elements' outer s, or in no orbital, as between the atoms. At the Fermi level it is so large that the named shells are a poor description. Most metals' empty p shells aren't projected on, so their neighbours' counts and shares take in part of that weight.", "The remaining notes are on the crystal's structure and ground state.", "Another structure of this formula, one from Alexandria in space group Cmmm, lies 10 meV per atom below the crystal."]}, "run_times": {"this_property": ["Our DFT code, r²SCAN single point with density of states (6 atoms, 1,152 k-points, 7,406-point k-mesh for the density of states): 57 s on 16 vCPUs (AMD EPYC)."]}}